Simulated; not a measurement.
{"formula": "AgVWO6", "space_group": "P-31c", "property": "lattice thermal conductivity", "of": {"temperature_K": 300}, "method": {"name": "harmonic phonons by finite displacements in r²SCAN", "program": "Our DFT code for the forces and phonopy 4.13 for the interpolation, with our own scripts for the force constants and sums", "known_error": "In our tests of r²SCAN, 11 of 136 crystals with a measured structure had an imaginary mode, and in 7 crystals whose lowest mode was at 20i to 73i cm⁻¹, VASP's lay within 9 cm⁻¹ of it."}, "notes": ["The values leave out spin–orbit coupling.", "The remaining notes are on the crystal's structure and ground state.", "r²SCAN puts Cu's and Ag's filled d levels too high, so such a compound's gap is typically 0.8 to 1.5 eV too narrow, and can close."], "caution": "Some of these results are doubtful; see the notes after them.", "structure": {"cell": {"a": 5.041, "c": 9.904}, "sites": [["Ag", "2b", 0, 0, 0], ["V", "2c", "1/3", "2/3", 0.25], ["W", "2d", "2/3", "1/3", 0.25], ["O", "12i", 0.0057, 0.3834, 0.1431]], "relaxed_in": "r²SCAN", "starting_structure": "a calculated one from the Alexandria database"}, "values": {"conductivity_W_per_m_K": null}, "ground_state": {"method": "r²SCAN", "program": "our DFT code", "energy_above_hull_meV_per_atom": 94, "magnetic_order": "none"}, "notes_on_the_results": {"notes": ["No conductivity was calculated, since the Boltzmann equation needs every phonon to be real.", "There are imaginary modes at 4 of the 4 wavevectors that were calculated. The lowest calculated mode is 199i cm⁻¹ at Γ. It has 62% of its kinetic energy on V and 34% on W, and moves the atoms mostly along c. V moves furthest. So the crystal would distort at 0 K, unless zero-point motion prevents it. Heat can make such a structure stable, which harmonic phonons can't show."]}, "run_times": {"this_property": ["Our DFT code, r²SCAN single point, 48 runs: from 14 s (18 atoms, 384 k-points) to 3.2 min (36 atoms, 192 k-points) on 16 vCPUs, summing to 64 min.", "Our DFT code, r²SCAN DFPT permittivity and Born charges with their ground state (18 atoms, 144 k-points, further k-points of its own for the field's response): 60 s on 16 vCPUs (Intel Xeon).", "phonopy, phonon spectrum and thermal properties from given force constants (18 atoms): 6 s on 4 vCPUs (AMD EPYC).", "phonopy, phonon density of states from given force constants (18 atoms): 4 s on 4 vCPUs (AMD EPYC).", "Together these used 17 vCPU-hours."]}}